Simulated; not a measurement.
{"formula": "AuGa2", "space_group": "Fm-3m", "property": "the elastic constants, and the bulk, shear and Young's moduli", "method": {"name": "small strains, starting from the crystal as relaxed in revPBE+D3", "program": "our DFT code", "run_in": "revPBE+D3", "as_run": ["Our DFT code strained the relaxed crystal, in revPBE+D3."], "in_general": "The cell is strained slightly along each independent direction, its atoms are relaxed, and the elastic constants are read from the stresses, in the ground state's own method and magnetic order. The moduli are Hill's means for a dense polycrystal at 0 K. They say how a perfect crystal gives at first, and nothing of when it yields or breaks. Our DFT code, VASP or ABINIT gives the forces and stresses, and our own scripts fit the constants to them. Outside our DFT code they also relax the atoms, and they correct VASP's stress for its cutoff."}, "notes": ["Our DFT code strained the relaxed crystal, in revPBE+D3."], "values": {"bulk_modulus_in_GPa": 86, "shear_modulus_in_GPa": 17, "Young's_modulus_in_GPa": 47}, "structure": {"cell": {"a": 6.081}, "sites": [["Au", "4a", 0, 0, 0], ["Ga", "8c", 0.25, 0.25, 0.25]], "relaxed_in": "revPBE+D3", "starting_structure": "a measured one from the Crystallography Open Database"}, "notes_on_the_results": {"notes": ["Elastic constants in GPa (atoms relaxed under strains of about 2%): C₁₁ = 100, C₁₂ = 79.3, C₄₄ = 22.4.", "A polycrystal, by Hill's mean: bulk modulus 86.3 GPa, shear modulus 16.5 GPa, Young's modulus 46.5 GPa, Poisson's ratio 0.41."]}, "run_times": {"this_calculation": ["Our DFT code, revPBE+D3 relaxation in a fixed cell for the elastic constants, 2 runs (3 atoms, 17×17×17 k-mesh, 3 steps): 10 to 16 s each on 16 vCPUs."]}}